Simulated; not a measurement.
{"formula": "InAl3N4", "space_group": "Cm", "property": "band gap's change with temperature", "method": {"name": "the non-adiabatic theory of Allen, Heine and Cardona, with r²SCAN's electrons and harmonic phonons from displaced atoms in a supercell, and a learned potential's thermal expansion", "program": "VASP 6.6.1, with our DFT code for the Born charges, the electronic permittivity and the expansion's effect on the gap; UPET 0.3.1 for the learned potentials; phonopy 4.13.0 to test the phonons; and our own scripts for the force constants, the longest polar waves, Fröhlich's estimate and the expansion", "known_error": "In our tests on tetrahedral group IV, III–V and II–VI semiconductors, 12 slopes near 300 K were typically 12% off measurement, mostly too gentle, and 15 zero-point shifts 40% off (most against the values in Miglio et al., arXiv:2011.12765), mostly too large in size, but other crystals may err far more: in LiH the method missed nearly all of the gap's measured fall from 0 to 300 K."}, "notes": ["Each shift, and each change of the cell, is from the static crystal, whose atoms are at rest. A band edge's shift is positive upward in energy. The edges' wave vectors are the ground state's, and a real or warm crystal may order its valleys otherwise. Excitons, spin–orbit coupling and the phonons' anharmonicity are left out.", "The thermal expansion is by the quasi-harmonic approximation to first order, in the learned potential PET-OMAD, on a structure that the potential relaxed and DFT didn't. Its strains are put on the cell that is given, and DFT gives their effect on the gap.", "Such potentials' expansions are typically 10 to 20% off measurement, and sometimes far more, and they often err on which axis expands more.", "The phonons were calculated in one supercell, of 64 atoms and with one wave vector for its electrons, and interpolated to a mesh of 22×22×14, with a correction for longer polar waves.", "A broadening of the levels by 20 meV leaves the polar phonons' part of the slope unsure by about 20%, and usually too steep.", "The interpolation has the atoms' dipoles but not their quadrupoles, which overstates the piezoelectric coupling to sound, and can steepen the gap's fall by a few hundredths of a meV/K.", "Fröhlich's binding, αħω, is what the field of the polar phonons alone would give a carrier at its band edge, and is only for comparison. Its mass is the square of the mean of √m over directions and over the edge's bands, a polar phonon's energy from the edge.", "The gap at 300 K is the ground state's gap plus the shift, so it has that gap's error.", "The remaining notes are on the crystal's structure and ground state.", "The gap in r²SCAN is typically 20 to 30% too narrow, by our tests."], "caution": "Some of these results are doubtful; see the notes after them.", "structure": {"cell": {"a": 11.774, "b": 3.202, "c": 5.575, "beta": 117.84}, "sites": [["In", "2a", 0, 0, 0], ["Al", "2a", 0.2443, 0, 0.5813], ["Al", "2a", 0.4968, 0, 0.5036], ["Al", "2a", 0.7546, 0, 0.0932], ["N", "2a", 0.2037, 0, 0.2049], ["N", "2a", 0.4232, 0, 0.734], ["N", "2a", 0.6861, 0, 0.6944], ["N", "2a", 0.9375, 0, 0.2983]], "relaxed_in": "r²SCAN", "starting_structure": "an ordered model of a disordered alloy, made by putting other elements into a structure from the Materials Project or the Crystallography Open Database and relaxing it with the learned potential PET-OMat"}, "values": {"slope_at_300_K_meV_per_K": -0.44, "zero_point_shift_meV": -324, "shift_at_300_K_meV": -395, "change_from_0_to_300_K_meV": -71, "band_gap_at_300_K_in_r²SCAN_eV": 2.35, "by_vibrations_at_a_fixed_lattice": {"slope_at_300_K_meV_per_K": -0.37, "zero_point_shift_meV": -281, "shift_at_300_K_meV": -342}, "by_thermal_expansion": {"slope_at_300_K_meV_per_K": -0.07, "zero_point_shift_meV": -43, "shift_at_300_K_meV": -53}, "valence_edge_at_a_fixed_lattice": {"at": "Γ", "slope_at_300_K_meV_per_K": 0.2, "zero_point_shift_meV": 168, "shift_at_300_K_meV": 202}, "conduction_edge_at_a_fixed_lattice": {"at": "Γ", "slope_at_300_K_meV_per_K": -0.17, "zero_point_shift_meV": -113, "shift_at_300_K_meV": -140}, "frohlich_coupling": {"hole": 1.7, "electron": 0.59}, "frohlich_binding_meV": {"hole": 167, "electron": 58}, "frohlich_mass_m_e": {"hole": 2.2, "electron": 0.26}, "mean_electronic_permittivity": 4.8, "mean_static_permittivity": 9.1, "mean_polar_phonon_meV": 98, "mean_phonon_meV": 59, "rms_displacement_along_one_axis_pm": {"N": {"0 K": 4.9, "300 K": 6.3}, "Al": {"0 K": 4.3, "300 K": 5.9}, "In": {"0 K": 3.2, "300 K": 6.2}}, "volume_change_in_a_learned_potential_percent": {"0 K": 0.83, "300 K": 0.99}, "axes_change_at_300_K_in_a_learned_potential_percent": {"a": 0.31, "b": 0.28, "c": 0.45}}, "ground_state": {"method": "r²SCAN", "program": "our DFT code", "energy_above_hull_meV_per_atom": 85, "band_gap_eV": 2.75, "magnetic_order": "none"}, "notes_on_the_results": {"notes": ["A second learned potential, PET-MAD, gives its own expansion, likewise of a structure that it relaxed, which moves the gap by −36 meV at 0 K and −40 meV at 300 K, with a slope of −0.045 meV/K.", "Halving that mesh moves the shifts at 0 and 300 K by 18 and 12 meV, and the slope by 0.02 meV/K.", "Another valley lies close to the valence edge, and may shift differently.", "In VASP's runs for the vibrations, the gap between the wave vectors of the ground state's edges is 2.76 eV before any shift."]}, "run_times": {"this_property": ["Our DFT code, r²SCAN single point, 8 runs (8 atoms): from 6 s (160 k-points) to 13 s (432 k-points) on 4 vCPUs, summing to 87 s.", "Our DFT code, r²SCAN DFPT permittivity and Born charges with their ground state (8 atoms, 160 k-points, further k-points of its own for the field's response): 10 s on 16 vCPUs (AMD EPYC).", "The learned potential PET-OMAD, relaxation, and quasi-harmonic phonons in supercells (8-atom unit cell): 2.5 min on 4 vCPUs (AMD EPYC).", "Our DFT code, r²SCAN single point with band energies, 9 runs (8 atoms, 96 k-points): from 5 s (bands at 5 k-points) to 9 s (bands at 60 k-points) on 4 vCPUs (AMD EPYC), summing to 68 s.", "The learned potential PET-MAD, relaxation, and quasi-harmonic phonons in supercells (8-atom unit cell): 3.7 min on 4 vCPUs (AMD EPYC)."]}}